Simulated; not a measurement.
{"formula": "Sn4(C2O4)(PO4)2", "space_group": "P2_1/c", "property": "surface energy and band edges", "of": {"face": "(0 1 0)", "termination": "O (out of CO), with Sn at 0.21 Å, O (out of SnO) at 0.45 Å, O at 0.71 Å, P at 1.03 Å, O at 1.32 Å, Sn (out of SnO) at 1.46 Å, C (out of CO) at 1.90 Å, 4 O at 2.40 Å, CO at 2.93 Å, Sn at 3.16 Å, SnO at 3.37 Å, O at 3.49 Å, O at 3.66 Å, P at 3.77 Å, P at 3.98 Å, O at 4.09 Å, O at 4.27 Å, SnO at 4.38 Å, Sn at 4.60 Å, CO at 4.82 Å and 4 O at 5.35 Å beneath it as cut"}, "method": {"name": "r²SCAN on a slab, with HSE06 for the band edges that are marked so", "program": "dft", "known_error": "In our tests on ten faces, ionisation energies were on average 0.4 eV off in HSE06 and 0.8 in r²SCAN, and up to 1.1 and 1.7 too low (MgO), and seven faces' affinities 0.3 and 0.4 eV off on average, and up to 0.9 and 1.2; the surface energy is untested."}, "notes": ["The cut isn't flat, but goes round some atoms.", "The cut breaks 1.9 Sn–O (2.12 Å) bonds per nm², besides 3.8 Sn–O (2.73 Å) contacts, for the two new faces together.", "The slab is bare and stoichiometric. A learned potential (PET-OMat) chose its cut and starting positions, from which r²SCAN relaxed it, with its middle held. A reconstruction may have been missed.", "The values leave out spin–orbit coupling.", "The remaining notes are on the crystal's structure and ground state.", "The gap in r²SCAN is typically 20 to 30% too narrow, by our tests."], "caution": "Some of these results are doubtful; see the notes after them.", "values": {"surface_energy_J_per_m2": 0.28, "ionisation_energy_eV": 6.17, "electron_affinity_eV": 3.74, "ionisation_energy_hse06_eV": 6.5, "electron_affinity_hse06_eV": 3.21, "gap_at_face_eV": 2.43, "tensile_surface_stress_averaged_over_directions_N_per_m": -0.1, "outer_atoms_move_out_from_slab_middle_A": {"O": -0.03}}, "structure": {"cell": {"a": 4.753, "b": 5.899, "c": 22.227, "beta": 96.16}, "sites": [["Sn", "4e", 0.2309, 0.128, 0.0682], ["Sn", "4e", 0.2512, 0.6589, 0.183], ["C", "4e", 0.4382, 0.5858, 0.0213], ["P", "4e", 0.2242, 0.7322, 0.8268], ["O", "4e", 0.0904, 0.1841, 0.6627], ["O", "4e", 0.2415, 0.5928, 0.2764], ["O", "4e", 0.2663, 0.5121, 0.0558], ["O", "4e", 0.348, 0.5018, 0.8109], ["O", "4e", 0.3648, 0.6692, 0.3867], ["O", "4e", 0.4828, 0.2132, 0.982]], "relaxed_in": "r²SCAN", "starting_structure": "a calculated one from the Materials Project", "slab": {"atoms": 120, "thickness_A": 17.7, "surface_cell": {"a": 4.75, "b": 22.23, "gamma": 83.8}}}, "ground_state": {"method": "r²SCAN", "program": "dft", "energy_above_hull_meV_per_atom": 112, "magnetic_order": "none"}, "notes_on_the_results": {"notes": ["Relaxing moves O atoms by up to 1.2 Å, so the values are of a face that has rearranged, and may no longer end as it was cut."]}, "run_times": {"this_property": ["The learned potential PET-OMat, first guess at the structure, which DFT may not use (40 atoms): 26 s on 4 vCPUs (AMD EPYC).", "The learned potential PET-OMat, screening and relaxations of candidate slabs, 5 runs: from 3.7 min (at most 128 atoms, 1 face) to 27 min (at most 128 atoms, 14 faces) on 16 vCPUs, summing to 54 min.", "r²SCAN relaxation in a fixed cell, 6 runs (cell with vacuum): from 78 s (80 atoms, 4 k-points, 10 steps) to 6.1 min (160 atoms, 9 k-points, 13 steps) on 16 vCPUs, summing to 15 min.", "r²SCAN single point, 12 runs: from 18 s (80 atoms, 5 k-points, cell with vacuum) to 3.0 min (160 atoms, 9 k-points, cell with vacuum) on 16 vCPUs, summing to 11 min.", "r²SCAN single point (40 atoms, 25 k-points): 35 s on 4 vCPUs (Intel Xeon Platinum 8259CL).", "r²SCAN single point with band energies, 4 runs: from 5 s (40 atoms, 18 k-points, bands at 1 k-point) to 4.4 min (120 atoms, 12 k-points, bands at 14 k-points, cell with vacuum) on 16 vCPUs (AMD EPYC), summing to 8.7 min.", "HSE06 single point with band energies (40 atoms, 18 k-points, bands at 1 k-point): 81 s on 32 vCPUs (AMD EPYC).", "HSE06 single point, 3 runs (80 atoms, cell with vacuum): from 2.6 min (3 k-points) to 3.5 min (4 k-points) on 16 vCPUs, summing to 9.0 min.", "Together these used 27 vCPU-hours.", "These runs were for 3 cuts of its faces together."]}}